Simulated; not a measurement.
{"formula": "AgCSO3F3", "space_group": "R-3", "property": "band gap under pressure", "method": {"name": "r²SCAN+rVV10, from cells of slightly less and more volume with the shape and atoms relaxed, at 0 K", "program": "dft", "known_error": "In our tests of r²SCAN on nine mostly stiff crystals without moments, the gap's dE/d ln V was on average 1.0 eV from the measured one and its dE/dP 7 meV per GPa, though a soft crystal's error per GPa can be many times that."}, "notes": ["Its molecules, chains or layers are only weakly bound to one another, so the modulus, and any slope per GPa, is rough.", "The remaining notes are on the crystal's structure and ground state.", "r²SCAN+rVV10 puts Cu's and Ag's filled d levels too high, so such a compound's gap is typically 0.8 to 1.5 eV too narrow, and can close."], "caution": "Some of these results are doubtful; see the notes after them.", "values": {"gap_slope_with_pressure_meV_per_GPa": 50.8, "gap_slope_with_log_volume_eV": -0.83, "least_direct_gap_slope_with_log_volume_eV": -0.89, "hydrostatic_bulk_modulus_GPa": 16.4}, "structure": {"cell": {"a": 5.147, "c": 32.538}, "sites": [["Ag", "6c", 0, 0, 0.1654], ["C", "6c", 0, 0, 0.3831], ["S", "6c", 0, 0, 0.4399], ["O", "18f", 0.0072, 0.2784, 0.451], ["F", "18f", 0.0277, 0.2562, 0.6304]], "relaxed_in": "r²SCAN+rVV10", "starting_structure": "a measured one from the Crystallography Open Database"}, "ground_state": {"method": "r²SCAN+rVV10", "program": "dft", "energy_above_hull_meV_per_atom": 127, "band_gap_eV": 3.33, "magnetic_order": "none"}, "notes_on_the_results": {"notes": ["With 2% less and more volume (steps of 0.02 in ln V), and the shape and atoms relaxed, the pressure changes by +0.36 and −0.30 GPa, which is a bulk modulus of 16.4 GPa. Each 1% of volume changes a by 0.44% and c by 0.12%.", "The r²SCAN+rVV10 gap changes by +17 meV when squeezed and by −16 meV when stretched, so dE/d ln V is −0.83 eV and dE/dP is 50.8 meV per GPa.", "The least direct gap changes by +19 meV when squeezed and by −17 meV when stretched, so its dE/d ln V is −0.89 eV and its dE/dP is 54.2 meV per GPa.", "A slope of under 1 eV in the volume is within the method's error, so even its sign is unsure.", "The remaining notes are on the crystal's structure and ground state.", "Its volume ends 6% smaller than in the measured structure from which it began. The calculation leaves out thermal and zero-point expansion."]}, "run_times": {"this_property": ["r²SCAN+rVV10 relaxation in a fixed cell, 7 runs (18 atoms, 196 k-points): from 8 s (1 step) to 21 s (7 steps) on 16 vCPUs (AMD EPYC), summing to 1.7 min.", "r²SCAN+rVV10 single point with band energies, 3 runs (18 atoms, 49 k-points, bands at 28 k-points): 4 to 8 s each on 16 vCPUs (AMD EPYC), summing to 19 s.", "Together these used 32 vCPU-minutes."]}}